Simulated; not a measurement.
{"formula": "BiMgIO6", "space_group": "P312", "property": "spin–orbit splittings at the band edges", "method": {"name": "r²SCAN with spin–orbit coupling", "program": "dft", "known_error": "In our tests on 11 semiconductors with no atom heavier than tellurium, r²SCAN's split-off energies were typically 5% under the measured ones (in Carrier and Wei, arXiv:cond-mat/0403409), while its gaps are usually too narrow, and its spin splittings have had only one test against measurement (Sakano et al., arXiv:1205.3005)."}, "notes": ["The bands, and so the gap, were made self-consistent with spin–orbit coupling, with no atom moved.", "Coordinates of k are in the reciprocal axes of the conventional cell.", "The remaining notes are on the crystal's structure and ground state.", "With spin–orbit coupling a gap in r²SCAN is usually too narrow, so it needn't be nearer the real one than the gap without."], "values": {"r²SCAN_gap_without_the_coupling_eV": 2.28, "r²SCAN_gap_with_the_coupling_eV": 1.79, "valence_top_at": "near k = (0.67, −0.33, 0.15)", "conduction_bottom_at": "near k = (0.67, −0.33, 0.22)", "valence_spin_splitting_meV": 5, "conduction_spin_splitting_meV": 670}, "structure": {"cell": {"a": 5.225, "c": 4.936}, "sites": [["Bi", "1a", 0, 0, 0], ["Mg", "1d", "1/3", "2/3", 0.5], ["I", "1f", "2/3", "1/3", 0.5], ["O", "6l", 0.3796, 0.0252, 0.7151]], "relaxed_in": "r²SCAN", "starting_structure": "a calculated one from the Alexandria database"}, "ground_state": {"method": "r²SCAN", "program": "dft", "energy_above_hull_meV_per_atom": 0, "magnetic_order": "none"}, "notes_on_the_results": {"notes": ["Without the coupling, neither edge is a threefold level that lies clear of the other bands, so no split-off energy is given.", "Spins at the valence edge: the band's two branches lie 4.7 meV apart. The edge is a valley away from the k-points at which time reversal makes them meet, so it has no linear coefficient. Of such points the band comes nearest to the edge at A, 132 meV lower, near which its branches part by 2αk, with α of 0.07 eV Å across [0 0 1] and under 0.05 along it.", "Spins at the conduction edge: the band's two branches lie 671 meV apart, with their spins along [0 0 1]. The edge is a valley away from the k-points at which time reversal makes them meet, so it has no linear coefficient.", "The remaining notes are on the crystal's structure and ground state.", "Without spin–orbit coupling, a wide gap in r²SCAN of an oxide of Bi is typically within about 10% of the measured edge of absorption."]}, "run_times": {"this_property": ["r²SCAN+SOC single point with band energies (9 atoms, 96 k-points, with a search for the band edges over many further k-points): 17 s on 16 vCPUs (Intel Xeon)."]}}